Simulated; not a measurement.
{"formula": "Mn6Fe7", "space_group": "R-3m", "property": "magnetic moments under pressure", "method": {"name": "r²SCAN, from cells of slightly less and more volume with the shape and atoms relaxed, at 0 K", "program": "dft", "known_error": "In our tests of r²SCAN on three strongly magnetic metals, the net moment's fall with pressure was within 12% of the measured one in two of them, but three times too small in YFe₂, and in 29 crystals whose d ln m/d ln V was 1 or more, another meta-GGA found no magnetic order in half, and typically differed by a factor of two in the rest."}, "notes": ["r²SCAN can give V, Cr or Mn moments that are too large, or that the real metal lacks, and may then make it far too soft. In one test, on ten metals in which a third or more of the atoms were of those elements and had at least 1 μB, three bulk moduli were 24 to 43% below the measured ones, and the rest within 18%.", "The remaining notes are on the crystal's structure and ground state.", "r²SCAN puts the magnetic metals Cr, Fe and Co too low in energy beside many of their compounds, so one that has been made can seem unstable, most of all where that element is among its competing phases.", "r²SCAN can give a metal moments that are too large, or that the real one lacks, and can choose the wrong order.", "r²SCAN's large moments on Mn made several metals' volumes over 5% too large in our tests."], "values": {"log_moment_slope_with_log_volume": 0.79, "hydrostatic_bulk_modulus_GPa": 116}, "structure": {"cell": {"a": 4.737, "c": 25.777}, "sites": [["Mn", "6c", 0, 0, 0.1651], ["Mn", "6c", 0, 0, 0.3494], ["Mn", "6c", 0, 0, 0.4534], ["Fe", "3a", 0, 0, 0], ["Fe", "18h", 0.1646, 0.8354, 0.743]], "relaxed_in": "r²SCAN", "starting_structure": "a calculated one from the Alexandria database"}, "ground_state": {"method": "r²SCAN", "program": "dft", "energy_above_hull_meV_per_atom": 35, "magnetic_order": "antiferromagnetic"}, "notes_on_the_results": {"notes": ["With 2% less and more volume (steps of 0.02 in ln V), and the shape and atoms relaxed, in the same magnetic order, the pressure changes by +2.41 and −2.21 GPa, which is a bulk modulus of 116 GPa. Each 1% of volume changes a by 0.33% and c by 0.35%.", "The integral of the spin density's size, which is 3.18 μB per atom, changes by −1.61% when squeezed and by +1.54% when stretched, so d ln m/d ln V is 0.79."]}, "run_times": {"this_property": ["r²SCAN relaxation in a fixed cell, 5 runs (26 atoms, 289 k-points, spin-polarised): from 37 s (3 steps) to 61 s (4 steps) on 16 vCPUs (AMD EPYC), summing to 3.8 min."]}}